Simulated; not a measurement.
{"formula": "La13Gd3O24", "space_group": "C2", "property": "relaxed structure and formation energy", "method": {"name": "r²SCAN", "program": "dft", "known_error": "On oxides and halides in our tests, it missed measured formation enthalpies by 0.07 eV per atom and volumes by 1% on average. Its competing phases and elements may have used any of our builds. Put on one zero, their energies agreed within 0.13 meV per atom in nine of ten, but about one magnetic run in fifty ended in another state."}, "notes": ["A learned potential took the relaxation's first steps, and DFT finished it. No distortion of lower symmetry was looked for, except any that an order of spins or orbitals brings, so the crystal may be unstable against one.", "The hull is built from a list of measured and predicted phases of these elements, in the same method. Most of those were relaxed by a learned potential and then loosely by DFT, which in a few left the potential's cell as it was.", "A label such as La1 counts that element's sites, in the structure's order.", "The formation energy is relative to double hcp La, ferromagnetic hcp Gd and O₂ molecules.", "The gap in r²SCAN is typically 20 to 30% too narrow, by our tests.", "r²SCAN can choose the wrong magnetic order, or give one to a crystal that really has none."], "caution": "Some of these results are doubtful; see the notes after them.", "structure": {"cell": {"a": 15.914, "b": 11.255, "c": 11.277, "beta": 134.92}, "sites": [["La", "2a", 0, 0, 0], ["La", "2a", 0, 0.4972, 0], ["La", "2b", 0, 0.0515, 0.5], ["La", "4c", 0.0045, 0.7734, 0.7559], ["La", "4c", 0.0058, 0.2796, 0.7512], ["La", "4c", 0.2204, 0.5272, 0.4723], ["La", "4c", 0.2484, 0.2778, 0.7216], ["La", "4c", 0.2492, 0.7745, 0.779], ["Gd", "2b", 0, 0.5575, 0.5], ["Gd", "4c", 0.2199, 0.0256, 0.9707], ["O", "4c", 0.0974, 0.4093, 0.4926], ["O", "4c", 0.1025, 0.6477, 0.2123], ["O", "4c", 0.1031, 0.1473, 0.9883], ["O", "4c", 0.1031, 0.9046, 0.7172], ["O", "4c", 0.1271, 0.1387, 0.4789], ["O", "4c", 0.1279, 0.9152, 0.276], ["O", "4c", 0.1305, 0.6265, 0.7777], ["O", "4c", 0.1327, 0.6741, 0.5146], ["O", "4c", 0.1338, 0.4204, 0.983], ["O", "4c", 0.1382, 0.3761, 0.2618], ["O", "4c", 0.1443, 0.8831, 0.02], ["O", "4c", 0.1459, 0.1674, 0.7699]], "relaxed_in": "r²SCAN", "before_relaxation": {"source": "a guess, made by putting other elements into another crystal's structure, and relaxing or resizing it with learned potentials", "space_group": "C2", "cell": {"a": 15.91, "b": 11.25, "c": 11.254, "beta": 134.98}, "sites": [["La", "2a", 0, 0, 0], ["La", "2a", 0, 0.4969, 0], ["La", "2b", 0, 0.0522, 0.5], ["La", "4c", 0.0042, 0.7738, 0.7553], ["La", "4c", 0.0053, 0.2795, 0.751], ["La", "4c", 0.2205, 0.5272, 0.4724], ["La", "4c", 0.2488, 0.2775, 0.7217], ["La", "4c", 0.2491, 0.775, 0.7789], ["Gd", "2b", 0, 0.5577, 0.5], ["Gd", "4c", 0.2196, 0.0257, 0.9706], ["O", "4c", 0.0978, 0.4096, 0.4928], ["O", "4c", 0.1024, 0.6474, 0.2125], ["O", "4c", 0.1029, 0.1474, 0.9883], ["O", "4c", 0.1026, 0.905, 0.7167], ["O", "4c", 0.1273, 0.1388, 0.479], ["O", "4c", 0.128, 0.9149, 0.2763], ["O", "4c", 0.1309, 0.6275, 0.7781], ["O", "4c", 0.133, 0.6742, 0.5149], ["O", "4c", 0.1341, 0.4204, 0.9831], ["O", "4c", 0.1383, 0.3762, 0.2617], ["O", "4c", 0.1437, 0.883, 0.0198], ["O", "4c", 0.1456, 0.168, 0.7695]]}}, "values": {"formation_energy_eV_per_atom": -3.68, "energy_above_hull_meV_per_atom": 10, "cohesive_energy_eV_per_atom": 6.96, "band_gap_eV": 3.94, "gap_is_direct": false, "least_direct_gap_eV": 4.03, "density_g_per_cm3": 6.18, "volume_Å3_per_atom": 17.88, "magnetic_order": "ferrimagnetic", "kind_of_order_is_decided_in_this_method": false, "net_moment_μB_per_formula_unit": 7.0, "dimensions_of_bonding": 3, "is_polar": true, "nearest_neighbours_Å": {"Gd–O": 2.3, "La–O": 2.4}, "neighbours": {"La1, La2, La3, La4, La5, La6, La7 and La8": "6 O at 2.40 to 2.52 Å", "Gd1 and Gd2": "6 O at 2.30 to 2.45 Å", "O1, O8, O9, O11 and O12": "1 Gd at 2.30 to 2.39 Å and 3 La at 2.40 to 2.52 Å", "O2, O5, O6 and O10": "4 La at 2.40 to 2.50 Å", "O3 and O4": "3 La at 2.40 to 2.43 Å and 1 Gd at 2.43 to 2.45 Å", "O7": "2 Gd at 2.34 and 2.35 Å and 2 La at 2.47 and 2.51 Å"}, "shortest_distances_of_other_pairs_Å": {"La–La": 3.72, "La–Gd": 3.73}, "lowest_mixture_of_other_formulas": [{"formula": "La2O3", "space_group": "P-3m1", "share_of_atoms": 0.812, "formation_energy_eV_per_atom": -3.683, "structure_is_from": "the Materials Project"}, {"formula": "Gd2O3", "space_group": "Ia-3", "share_of_atoms": 0.188, "formation_energy_eV_per_atom": -3.722, "structure_is_from": "the Materials Project"}], "energy_above_that_mixture_meV_per_atom": 10}, "notes_on_the_results": {"notes": ["The lowest orders that were compared lie within 1 meV per magnetic atom of each other, so in this method the crystal would order only below about 10 K, if at all, unless other pairs of spins couple more strongly.", "Through its 6 O, each La shares edges with 3 to 6 La and 0 to 3 Gd, and corners with 3 to 6 La (La–O–La 116 to 124°) and 0 to 3 Gd. Through its 6 O, Gd1 shares edges with 6 La, and corners with 4 La and 2 Gd (Gd–O–Gd 130°). Through its 6 O, Gd2 shares edges with 6 La, and corners with 5 La and 1 Gd (Gd–O–Gd 130°).", "Another structure of this formula, one built by analogy with a form of Gd₃Y₁₃O₂₄, in space group P1, is level with the crystal, and has nearly the same volume.", "The relaxed crystal is itself among the listed phases, one built by analogy with a form of Gd₃Y₁₃O₂₄.", "The magnetic order is undecided, since the lowest states are too close to rank with confidence.", "The band gap runs from the top of the valence bands at a point near k = (0, 0.67, 0) in the majority spin to the bottom of the conduction bands at Γ in the other. The least direct gap within one spin lies at Γ. Here k is in the reciprocal axes of the conventional cell."]}, "run_times": {"relaxation_and_ground_state": ["The learned potential PET-OMat, first guess at the structure, which DFT may not use (40 atoms): 8 s on 4 vCPUs (Intel Xeon).", "r²SCAN single point, 16 runs (spin-polarised): from 20 s (40 atoms, 16 k-points, light settings) to 2.9 min (80 atoms, 36 k-points) on 16 vCPUs, summing to 15 min.", "r²SCAN relaxation (40 atoms, 16 k-points, spin-polarised, 5 steps): 41 s on 16 vCPUs (AMD EPYC).", "r²SCAN single point with band energies, 2 runs (40 atoms, 72 k-points, spin-polarised): 93 s (bands at 15 k-points) and 3.0 min (bands at 54 k-points) on 16 vCPUs (AMD EPYC).", "Together these used 5.3 vCPU-hours."]}}